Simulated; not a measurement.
{"formula": "BaIn3", "space_group": "Cmcm", "property": "electric field gradients and quadrupole couplings", "method": {"name": "r²SCAN", "program": "dft", "known_error": "In our tests on 74 crystals, 83 quadrupole couplings of various elements lay typically 10% from the measured ones, and within 25% four times in five, though small ones can be far off."}, "notes": ["The gradients are for atoms at rest. Vzz is the tensor's principal value of largest size. A coupling is the size of eQVzz/h, for the isotope's tabulated quadrupole moment Q (Stone, IAEA, INDC(NDS)-0833, 2021). A site's number counts its element's sites in the structure's order.", "Spin–orbit coupling is left out, which can move the gradients at and beside In. In our tests it moved some heavy elements' by next to nothing, and Bi's in Bi₂Se₃ by over half."], "caution": "Some of these results are doubtful; see the notes after them.", "values": {"sites": {"Ba": {"Vzz_1e21_V_per_m2": -2.35, "asymmetry": 0.4, "isotope": "137Ba", "quadrupole_coupling_size_MHz": 13.4, "highest_NQR_line_MHz": 6.88}, "In1": {"Vzz_1e21_V_per_m2": 1.43, "asymmetry": 0.65, "Vzz_axis": "along a", "isotope": "115In", "quadrupole_coupling_size_MHz": 26.6, "highest_NQR_line_MHz": 4.28}, "In2": {"Vzz_1e21_V_per_m2": 2.44, "asymmetry": 0.33, "Vzz_axis": "at 83° to its shortest bond (to In)", "isotope": "115In", "quadrupole_coupling_size_MHz": 45.6, "highest_NQR_line_MHz": 7.53}}}, "structure": {"cell": {"a": 5.078, "b": 12.434, "c": 7.844}, "sites": [["Ba", "4c", 0, 0.0893, 0.25], ["In", "4c", 0, 0.7965, 0.25], ["In", "8f", 0, 0.379, 0.0543]], "relaxed_in": "r²SCAN", "starting_structure": "a calculated one from the Alexandria database"}, "ground_state": {"method": "r²SCAN", "program": "dft", "energy_above_hull_meV_per_atom": 74, "magnetic_order": "none"}, "notes_on_the_results": {"notes": ["By Löwdin's projections, In1's p orbital along the axis of Vzz holds 0.65 electrons, and the two across it 0.69 each on average; In2's p orbital along the axis of Vzz holds 0.63 electrons, and the two across it 0.65 each on average. These counts move charge from anions to cations, so they compare only between sites with like neighbours, and to about 0.03 electron. In our tests an imbalance of under 0.2 electron followed the gradient poorly.", "At Ba, a coarser mesh of k-points may change the gradient by up to a quarter, or by 0.04 × 10²¹ V/m² where it is small."]}, "run_times": {"this_property": ["r²SCAN single point with electric field gradients, 2 runs (8 atoms): 7 s (750 k-points) and 24 s (1,764 k-points) on 16 vCPUs.", "r²SCAN single point (8 atoms, 384 k-points): 52 s on 4 vCPUs (Intel Xeon).", "Together these used 12 vCPU-minutes."]}}